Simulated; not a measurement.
{"formula": "Rb2FeF5", "space_group": "Pnma", "property": "dielectric response", "method": {"name": "r²SCAN+U (U = 2.5 eV on Fe) finite displacements for the vibrations and the Born charges, by forces and Berry phases, and HSE06 perturbation theory for the electronic permittivity, at 0 K, in its magnetic order", "program": "dft", "known_error": "In our tests of this method on magnetic insulators in which HSE06 gave a value, most of them with a U, the electronic permittivity was typically 5% from the measured one (12 crystals, whose mean errors reached 10%), and the static one typically 7% (15, many measured at room temperature, whose mean errors reached 21%)."}, "notes": ["Perturbation theory here doesn't take r²SCAN with spin, so the electronic permittivity is HSE06's, on the same structure.", "The indices and the reflectance, at normal incidence, hold well below the gap and above the vibrations, and the polarisability is by Clausius and Mossotti's relation. A single permittivity is a mean over directions, and the single index and the reflectance follow from the mean electronic permittivity. The principal indices are listed lowest first, and the birefringence is their spread.", "Tensors have x along a and y in the plane of a and b, and a Born tensor is that of the atom at its site's listed position, with a row for each direction of the field. An element's sites are numbered in the structure's order.", "The listed frequencies are harmonic, at Γ and transverse, with each degenerate set given once. Stability away from Γ wasn't calculated.", "The remaining notes are on the crystal's structure and ground state.", "In our tests on five chlorides and bromides, the gap in r²SCAN with a U was up to 1.5 eV too narrow. We have tested no fluoride, whose gap may be several eV too narrow.", "r²SCAN+U can choose the wrong magnetic order, or give one to a crystal that really has none."], "values": {"static_permittivity": 6.95, "electronic_permittivity": 2.22, "ionic_permittivity": 4.73, "refractive_index": 1.49, "principal_refractive_indices": [1.483, 1.484, 1.498], "birefringence": 0.015, "reflectance_below_the_gap": 0.039, "electronic_polarisability_Å3_per_formula_unit": 9.04, "static_permittivity_tensor": [[7.12, 0, 0], [0, 7.48, 0], [0, 0, 6.24]], "electronic_permittivity_tensor": [[2.2, 0, 0], [0, 2.24, 0], [0, 0, 2.2]], "born_charges_e": [{"site": "Rb1", "mean": 1.28, "tensor": [[1.15, 0, -0.04], [0, 1.3, 0], [-0.02, 0, 1.39]]}, {"site": "Rb2", "mean": 1.24, "tensor": [[1.32, 0, -0.1], [0, 1.21, 0], [-0.09, 0, 1.2]]}, {"site": "Fe", "mean": 3.22, "tensor": [[3.17, 0, 0], [0, 3.41, 0], [-0.01, 0, 3.08]]}, {"site": "F1", "mean": -1.22, "tensor": [[-1.22, 0.57, -0.29], [0.62, -1.52, 0.36], [-0.3, 0.33, -0.93]]}, {"site": "F2", "mean": -1.15, "tensor": [[-1.06, 0, -0.37], [0, -0.93, 0], [-0.28, 0, -1.48]]}, {"site": "F3", "mean": -1.1, "tensor": [[-1.03, 0, -0.27], [0, -0.91, 0], [-0.33, 0, -1.38]]}, {"site": "F4", "mean": -1.13, "tensor": [[-1.17, -0.33, 0.18], [-0.32, -1.28, 0.23], [0.18, 0.23, -0.94]]}], "infrared_active_frequencies_cm-1": [43, 61, 66, 83, 83, 88, 95, 96, 97, 98, 103, 106, 106, 114, 121, 125, 162, 169, 173, 181, 217, 239, 244, 249, 253, 264, 266, 270, 286, 289, 354, 363, 365, 462, 470, 476, 508, 526, 539, 557], "permittivity_that_each_adds": [0.07, 0.15, 0.0, 0.03, 0.01, 0.03, 0.05, 0.09, 0.02, 0.04, 0.06, 0.7, 0.18, 0.81, 0.59, 0.14, 0.02, 0.01, 0.01, 0.03, 0.58, 0.07, 0.13, 0.08, 0.17, 0.0, 0.0, 0.02, 0.03, 0.0, 0.01, 0.04, 0.0, 0.15, 0.19, 0.15, 0.05, 0.02, 0.02, 0.0], "other_optical_frequencies_cm-1": [34, 51, 51, 67, 69, 70, 73, 80, 81, 85, 88, 89, 90, 95, 107, 108, 108, 113, 119, 121, 123, 135, 141, 156, 158, 159, 170, 173, 175, 189, 191, 206, 211, 218, 224, 227, 259, 262, 264, 264, 274, 281, 281, 354, 417, 426, 470, 477, 477, 502, 519, 543, 548], "highest_polar_longitudinal_frequency_cm-1": 568}, "structure": {"cell": {"a": 7.529, "b": 5.816, "c": 12}, "sites": [["Rb", "4c", 0.0146, 0.25, 0.2231], ["Rb", "4c", 0.3452, 0.25, 0.9156], ["Fe", "4c", 0.336, 0.25, 0.564], ["F", "4a", 0, 0, 0], ["F", "4c", 0.2179, 0.25, 0.4207], ["F", "4c", 0.486, 0.25, 0.691], ["F", "8d", 0.1886, 0.0106, 0.6183]], "relaxed_in": "r²SCAN+U (U = 2.5 eV on Fe)", "starting_structure": "a measured one from the Crystallography Open Database"}, "ground_state": {"method": "r²SCAN+U", "program": "dft", "energy_above_hull_meV_per_atom": 0, "magnetic_order": "antiferromagnetic"}, "notes_on_the_results": {"notes": ["Of the 4.73 that the ions add to the mean permittivity, 0.81 comes from the vibration at 114 cm⁻¹ (kinetic energy 46% F, 40% Rb and 14% Fe), 0.70 from that at 106 cm⁻¹ (45% Rb, 35% F and 20% Fe) and 0.59 from that at 121 cm⁻¹ (54% Rb, 34% F and 11% Fe). The lowest vibration that adds 0.1 or more is at 61 cm⁻¹ (92% Rb), and adds 0.15. The polar vibrations' mean frequency, weighted by what each adds and taken over inverse squares, is 126 cm⁻¹. That leaves out those under 61 cm⁻¹, which together add only 0.07.", "The lowest optical vibration's kinetic energy is 60% Rb and 33% F, and the highest one's 71% F and 29% Fe.", "The structure's symmetry forbids piezoelectricity.", "For comparison, the crystal was relaxed again and calculated wholly in PBEsol, with a U of 3.5 eV on Fe. Its volume there is 0.1% smaller. Its gap on the k-mesh is then 3.11 eV. That gives a mean electronic permittivity of 2.44 and a static one of 8.27, with the lowest vibration at 37 cm⁻¹. That relaxation, and any run in PBEsol with phonons or Berry phases, count in this record's times, but not in its values."]}, "run_times": {"this_property": ["r²SCAN+U finite-difference Γ-point phonons with their ground state (32 atoms, 16 k-points, spin-polarised): 7.1 min on 16 vCPUs (AMD EPYC).", "r²SCAN+U single point with Berry-phase polarisation, 30 runs (32 atoms, 24 k-points, spin-polarised): 14 to 36 s each on 16 vCPUs, summing to 10 min.", "HSE06 single point (32 atoms, 6 k-points, spin-polarised): 44 s on 16 vCPUs (AMD EPYC).", "HSE06 DFPT permittivity and Born charges with their ground state (32 atoms, 6 k-points, further k-points of its own for the field's response, spin-polarised): 3.7 min on 32 vCPUs (AMD EPYC).", "PBEsol+U single point (32 atoms, 16 k-points, spin-polarised): 33 s on 4 vCPUs (AMD EPYC).", "PBEsol+U single point (32 atoms, 80 k-points, spin-polarised): 29 s on 16 vCPUs (AMD EPYC).", "PBEsol+U relaxation (32 atoms, 16 k-points, spin-polarised, 5 steps): 23 s on 16 vCPUs (AMD EPYC).", "PBEsol+U single point with band energies, 2 runs (32 atoms, 80 k-points, spin-polarised): 58 s (bands at 59 k-points) and 68 s (bands at 56 k-points) on 16 vCPUs (AMD EPYC).", "PBEsol+U DFPT Γ-point phonons, permittivity and Born charges with their ground state (32 atoms, 16 k-points, further k-points of its own for the field's response, spin-polarised): 2.9 min on 16 vCPUs (AMD EPYC).", "Together these used 8.3 vCPU-hours."]}}